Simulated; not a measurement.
{"formula": "KNa2GdBr6", "space_group": "R3", "property": "effective masses", "method": {"name": "r²SCAN+rVV10 without spin–orbit coupling or phonons, as the bare bands' conductivity masses, averaged over each edge's carriers at 300 K", "program": "The DFT code and BoltzTraP2 26.3.1"}, "notes": ["A carrier's mass is the harmonic mean over directions.", "The distance to the next band is the least at one k-point, among the states within 0.1 eV of the edge.", "A density-of-states mass is that of one band with both spins which would hold as many carriers.", "Spin–orbit coupling on its heavy atoms can change the masses markedly.", "The moments are held in their order, which a real crystal may have lost at 300 K. Another order, even of nearly the same energy, can halve or double a heavy mass.", "Values are capped at 50 mₑ. A heavier mass is only rough, and the interpolation's noise can make it far too light.", "Coordinates of k are in the reciprocal axes of the conventional cell.", "The remaining notes are on the crystal's structure and ground state.", "The gap of a halide in r²SCAN+rVV10 is typically 25 to 35% too narrow, by our tests.", "r²SCAN+rVV10 can choose the wrong magnetic order, or give one to a crystal that really has none."], "caution": "Some of these results are doubtful; see the notes after them.", "structure": {"cell": {"a": 7.505, "c": 19.925}, "sites": [["K", "3a", 0, 0, 0], ["Na", "3a", 0, 0, 0.279], ["Na", "3a", 0, 0, 0.48], ["Gd", "3a", 0, 0, 0.791], ["Br", "9b", 0.0065, 0.4078, 0.0453], ["Br", "9b", 0.0132, 0.702, 0.8756]], "relaxed_in": "r²SCAN+rVV10", "starting_structure": "a calculated one, made by putting other elements into a structure from the Materials Project or the Crystallography Open Database and relaxing it with the learned potential PET-OMat"}, "values": {"electron_mass_mₑ": "over 50", "electron_masses_by_direction_mₑ": {"in the ab plane": "over 50", "along c": "over 50"}, "electron_density_of_states_mass_mₑ": 31, "effective_density_of_conduction_states_at_300_K_per_cm3": 4.2e+21, "conduction_bottom_at": "zone-boundary point k = (0.5, 0, 0.5)", "distance_to_the_next_conduction_band_of_its_spin_eV": 0.04, "distance_to_the_conduction_bottom_of_the_other_spin_eV": 1.17, "hole_mass_mₑ": 4.3, "hole_masses_by_direction_mₑ": {"in the ab plane": 5.6, "along c": 3.0}, "hole_density_of_states_mass_mₑ": 2.8, "effective_density_of_valence_states_at_300_K_per_cm3": 1.2e+20, "valence_top_at": "Γ", "distance_to_the_next_valence_band_of_its_spin_eV": 0.01, "distance_to_the_valence_top_of_the_other_spin_eV": 0.1}, "ground_state": {"method": "r²SCAN+rVV10", "program": "dft", "energy_above_hull_meV_per_atom": 33, "magnetic_order": "ferromagnetic", "kind_of_order_is_decided_in_this_method": false}, "notes_on_the_results": {"notes": ["Electrons, whose edge lies at the zone-boundary point k = (0.5, 0, 0.5): 5400 mₑ in the ab plane and 4800 along c, with a harmonic mean of 5200. Their density-of-states mass, that of one band with both spins which would hold as many carriers as all their valleys do, is 30.6 mₑ. At the edge's own wavevector, the next band of its spin lies 0.05 eV higher. Among the states within 0.1 eV of the edge, that vertical distance falls to about 0.04 eV. The other spin's edge lies about 1.17 eV higher.", "HSE06 puts the conduction bottom at Γ, so the electrons' masses may differ from these.", "The conduction bottom is probably gadolinium's empty 4f level, as it chiefly was in 161 of the 162 similar crystals with such heavy electrons whose edges we analysed. The electrons' masses then depend strongly on where that level falls, and in one repeat a second code's was nearly three times as heavy.", "The remaining notes are on the crystal's structure and ground state.", "The magnetic order is undecided, since the lowest states are too close to rank with confidence. The spins lie 7.5 Å or more apart and hardly couple, so they would be paramagnetic at all but the lowest temperatures.", "The gap depends on the order: in r²SCAN+rVV10 and on the same k-points, another state, with opposed spins and no net moment, has a gap that is 0.05 eV wider."], "on_the_method": {"known_error": "We have no test on magnets or on bands as narrow as its electrons' and holes', whose masses depend strongly on the functional, and whose real carriers often hop as small polarons."}}, "run_times": {"this_property": ["r²SCAN+rVV10 single point with band energies, 6 runs (10 atoms, 128 k-points, spin-polarised): from 14 s (bands at 1 k-point) to 47 s (bands at 320 k-points) on 16 vCPUs, summing to 2.9 min.", "BoltzTraP2, band interpolation and Boltzmann transport (10 atoms, 23 bands, 278 irreducible k-points): 9 s on 4 vCPUs (AMD EPYC).", "Together these used 48 vCPU-minutes."]}}